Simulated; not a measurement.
{"formula": "ThNi5", "space_group": "P6/mmm", "property": "plasma frequency and Fermi velocity", "method": {"name": "r²SCAN", "program": "The DFT code and BoltzTraP2 26.3.1", "known_error": "In our tests on 28 metals, its plasma frequencies missed the measured ones by 13% in the median and were mostly too high, most of all in the magnets Fe and FeSn, at 1.7 and 2.6 times the measured."}, "notes": ["BoltzTraP2 interpolated the bands from 480 irreducible k-points. The sums over the Fermi surface are at 300 K, without spin–orbit coupling. The plasma frequency is Drude's, unscreened. All electrons are taken to have one mean free path λ, which isn't calculated. Correlations that make electrons heavier are left out.", "These are the figures of the magnetic order that is given, and can change much with that order."], "caution": "The crystal's structure or ground state is in some doubt; see the notes after the results.", "structure": {"cell": {"a": 4.905, "c": 3.951}, "sites": [["Th", "1a", 0, 0, 0], ["Ni", "2c", "1/3", "2/3", 0], ["Ni", "3g", 0.5, 0, 0.5]], "relaxed_in": "r²SCAN", "starting_structure": "a measured one from the Crystallography Open Database"}, "values": {"plasma_frequency_eV": 3.69, "rms_fermi_velocity_1e5_m_per_s": 3.0, "resistivity_times_mean_free_path_1e-16_ohm_m2": 12.2, "lowest_plasma_frequency_eV": 3.44, "highest_plasma_frequency_eV": 4.15, "resistivity_times_mean_free_path_along_best_axis_1e-16_ohm_m2": 9.55, "resistivity_times_mean_free_path_along_worst_axis_1e-16_ohm_m2": 14.1, "spin_polarisation_of_current_percent": 10}, "ground_state": {"method": "r²SCAN", "program": "dft", "energy_above_hull_meV_per_atom": 0, "magnetic_order": "ferromagnetic"}, "notes_on_the_results": {"notes": ["The plasma frequency is 3.44 eV in the ab plane and 4.15 along c, with a root mean square of 3.69.", "The resistivity times λ is 14.1 × 10⁻¹⁶ Ω m² in the ab plane and 9.55 along c, with a harmonic mean of 12.2.", "The mean plasma frequency is 2.73 eV for the majority spin and 2.48 eV for the minority spin, which add in squares. In these sums the two spins have 0.20 and 0.60 states per eV and atom, with root-mean-square velocities of 4.46 and 2.32 × 10⁵ m/s. With one relaxation time, the current's spin polarisation is 10%, in favour of the majority spin.", "The remaining notes are on the crystal's structure and ground state.", "DFT often gives a metal weak moments that the real one lacks, so this one's may not be real."]}, "run_times": {"this_property": ["r²SCAN single point with band energies (6 atoms, 1,300 k-points, bands at 98 k-points, spin-polarised): 28 s on 4 vCPUs (AMD EPYC).", "r²SCAN single point with band energies, 4 runs (6 atoms, 1,300 k-points, spin-polarised): from 13 s (bands at 320 k-points) to 16 s (bands at 480 k-points) on 16 vCPUs (AMD EPYC), summing to 56 s.", "BoltzTraP2, band interpolation and Boltzmann transport, 3 runs (6 atoms, 15 bands): from 9 s (98 irreducible k-points) to 12 s (480 irreducible k-points) on 4 vCPUs (AMD EPYC), summing to 31 s.", "Together these used 19 vCPU-minutes."]}}